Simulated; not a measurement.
{"formula": "MnPd9Pt2", "space_group": "P4/mmm", "property": "electric field gradients and quadrupole couplings", "method": {"name": "r²SCAN", "program": "our DFT code", "known_error": "These runs use our DFT code's usual PAW data, as the ground state did."}, "notes": ["The gradients are for atoms at rest. Vzz is the tensor's principal value of largest size. A coupling is the size of eQVzz/h, for the isotope's tabulated quadrupole moment Q (Stone, IAEA, INDC(NDS)-0833, 2021). A site's number counts its element's sites in the structure's order.", "Spin–orbit coupling is left out, which can move the gradients at and beside Pt. In our tests it moved some heavy elements' by next to nothing, and Bi's in Bi₂Se₃ by over half.", "We haven't compared a gradient at Pt with measurement, so the known error doesn't cover it.", "The gradients are those of the magnetic state, whose order, uneven filling of the orbitals or slight distortion can give a site a gradient or an asymmetry that the structure's symmetry forbids. Where it makes a site's atoms differ, the largest is given. An NQR line leaves out the hyperfine field of that order, which would split it.", "The remaining notes are on the crystal's structure and ground state.", "r²SCAN can give a metal moments that are too large, or that the real one lacks, and can choose the wrong order."], "caution": "Some of these results are doubtful; see the notes after them.", "values": {"sites": {"Mn": {"Vzz_1e21_V_per_m2": -0.2, "asymmetry": 0.0, "isotope": "55Mn", "quadrupole_coupling_size_MHz": 1.61, "highest_NQR_line_MHz": 0.483}, "Pd1": {"Vzz_1e21_V_per_m2": -1.65, "asymmetry": 0.0, "isotope": "105Pd", "quadrupole_coupling_size_MHz": 26.4, "highest_NQR_line_MHz": 7.91}, "Pd2": {"Vzz_1e21_V_per_m2": -2.31, "asymmetry": 0.38, "isotope": "105Pd", "quadrupole_coupling_size_MHz": 36.8, "highest_NQR_line_MHz": 10.8}, "Pd3": {"Vzz_1e21_V_per_m2": -2.53, "asymmetry": 0.0, "isotope": "105Pd", "quadrupole_coupling_size_MHz": 40.5, "highest_NQR_line_MHz": 12.1}, "Pd4": {"Vzz_1e21_V_per_m2": 0.45, "asymmetry": 0.92, "isotope": "105Pd", "quadrupole_coupling_size_MHz": 7.24, "highest_NQR_line_MHz": 1.94}, "Pt": {"Vzz_1e21_V_per_m2": -1.36, "asymmetry": 0.0, "Vzz_axis": "along c"}}}, "structure": {"cell": {"a": 3.89, "c": 11.867}, "sites": [["Mn", "1a", 0, 0, 0], ["Pd", "1c", 0.5, 0.5, 0], ["Pd", "2e", 0, 0.5, 0.5], ["Pd", "2h", 0.5, 0.5, 0.3302], ["Pd", "4i", 0, 0.5, 0.1642], ["Pt", "2g", 0, 0, 0.3358]], "relaxed_in": "r²SCAN", "starting_structure": "a calculated one from the Alexandria database"}, "ground_state": {"method": "r²SCAN", "program": "our DFT code", "energy_above_hull_meV_per_atom": 19, "magnetic_order": "ferromagnetic"}, "notes_on_the_results": {"notes": ["At Pt, a coarser mesh of k-points changes the gradient by 7%.", "By Löwdin's projections in our DFT code, Pt's d orbitals hold 9.00 electrons, and dxy + dx²−y² − (dxz + dyz)/2 − dz² is −0.02, with z along the axis of Vzz. These counts move charge from anions to cations, so they compare only between sites with like neighbours, and to about 0.03 electron. A positive imbalance makes Vzz more positive, but uneven p orbitals, which aren't counted, often outweigh it.", "The gradient at Pd1, Pd2, Pd3, Pd4 and Pt is what is left of large parts that cancel. In our repeats of gradients over 0.3 × 10²¹ V/m² that passed our other checks, our DFT code's and VASP's sizes differed by over a quarter at 3 of 36 sites of Pd.", "At Mn, Pd1, Pd2, Pd3 and Pd4, a coarser mesh of k-points may change the gradient by up to a quarter, or by 0.04 × 10²¹ V/m² where it is small.", "Where the asymmetry is near 1, Vzz's sign and axis say little."]}, "run_times": {"this_property": ["Our DFT code, r²SCAN single point with electric field gradients, 3 runs (12 atoms, 1,024 k-points, spin-polarised): 32 s to 1.7 min each on 16 vCPUs (Intel Xeon), summing to 3.7 min.", "Our DFT code, r²SCAN search for the lowest filling of the orbitals with electric field gradients (12 atoms, 1,024 k-points, spin-polarised): 1.8 min on 16 vCPUs (Intel Xeon).", "Our DFT code, r²SCAN single point with electric field gradients on a coarser k-mesh as a check, 3 runs (12 atoms, 486 k-points, spin-polarised): 68 s to 2.0 min each on 4 vCPUs (Intel Xeon), summing to 4.5 min.", "Our DFT code, r²SCAN search for the lowest filling of the orbitals with electric field gradients on a coarser k-mesh as a check (12 atoms, 486 k-points, spin-polarised): 4.9 min on 4 vCPUs (Intel Xeon).", "Our DFT code, r²SCAN single point (12 atoms, 648 k-points, spin-polarised): 44 s on 16 vCPUs (AMD EPYC).", "Together these used 2.3 vCPU-hours."]}}